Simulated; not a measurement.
{"formula": "YMg2Au3", "space_group": "P-3m1", "property": "Bader charges", "method": {"name": "r²SCAN, with Bader's analysis of the density", "program": "our DFT code", "known_error": "In our tests on over 100 crystals, our DFT code's and VASP's mean charges of an element differed by 0.01 e in the median, and by about 0.3 e at most, in perchlorates, where our DFT code's match a calculation with all the electrons."}, "notes": ["Sites are numbered by element in the order of the structure's list, and are given only where an element's atoms differ by 0.05 e or more.", "A Bader charge is not an oxidation state: in a salt it's usually smaller, and in an alloy it also counts how the atoms share the space.", "Our own script averages the atoms' charges, and gives any maximum of the density on a bond between two like atoms of a non-metal or metalloid to those atoms.", "Electrons between the atoms, as in an electride, count as an atom's unless the density has a maximum there.", "The values leave out spin–orbit coupling."], "structure": {"cell": {"a": 4.683, "c": 12.476}, "sites": [["Y", "2d", "1/3", "2/3", 0.174], ["Mg", "1a", 0, 0, 0], ["Mg", "1b", 0, 0, 0.5], ["Mg", "2d", "1/3", "2/3", 0.6508], ["Au", "2c", 0, 0, 0.2802], ["Au", "2d", "1/3", "2/3", 0.4214], ["Au", "2d", "1/3", "2/3", 0.937]], "relaxed_in": "r²SCAN", "starting_structure": "a calculated one from the Alexandria database"}, "values": {"mean_charges_e": {"Y": 1.79, "Mg": 1.58, "Au": -1.65}, "charges_of_unlike_sites_e": {"Mg1": 1.56, "Mg2": 1.62, "Mg3": 1.58, "Au1": -1.74, "Au2": -1.59, "Au3": -1.63}, "mean_basin_volumes_Å3": {"Y": 14.9, "Mg": 6.1, "Au": 30.4}}, "ground_state": {"method": "r²SCAN", "program": "our DFT code", "energy_above_hull_meV_per_atom": 19, "magnetic_order": "none"}, "run_times": {"this_property": ["Our DFT code, r²SCAN single point with Bader charges (12 atoms, 432 k-points): 32 s on 4 vCPUs (AMD EPYC)."]}}